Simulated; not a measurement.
{"formula": "TiTaNiPt", "space_group": "P4mm", "property": "plasma frequency and Fermi velocity", "method": {"name": "r²SCAN", "program": "The DFT code and BoltzTraP2 26.3.1", "known_error": "In our tests on 28 metals, its plasma frequencies missed the measured ones by 13% in the median and were mostly too high, most of all in the magnets Fe and FeSn, at 1.7 and 2.6 times the measured."}, "notes": ["BoltzTraP2 interpolated the bands from 780 irreducible k-points. The sums over the Fermi surface are at 300 K, without spin–orbit coupling. The plasma frequency is Drude's, unscreened. All electrons are taken to have one mean free path λ, which isn't calculated. Correlations that make electrons heavier are left out."], "values": {"plasma_frequency_eV": 4.37, "rms_fermi_velocity_1e5_m_per_s": 4.59, "resistivity_times_mean_free_path_1e-16_ohm_m2": 12.7, "lowest_plasma_frequency_eV": 3.19, "highest_plasma_frequency_eV": 4.85, "resistivity_times_mean_free_path_along_best_axis_1e-16_ohm_m2": 10.5, "resistivity_times_mean_free_path_along_worst_axis_1e-16_ohm_m2": 21.6}, "structure": {"cell": {"a": 3.179, "c": 5.928}, "sites": [["Ti", "1a", 0, 0, 0], ["Ta", "1b", 0.5, 0.5, 0.302], ["Ni", "1a", 0, 0, 0.5094], ["Pt", "1b", 0.5, 0.5, 0.7696]], "relaxed_in": "r²SCAN", "starting_structure": "a calculated one from the Alexandria database"}, "ground_state": {"method": "r²SCAN", "program": "dft", "energy_above_hull_meV_per_atom": 102, "magnetic_order": "none"}, "notes_on_the_results": {"notes": ["The plasma frequency is 4.85 eV in the ab plane and 3.19 along c, with a root mean square of 4.37. On their own k-mesh, these sums have 0.52 states per eV and atom at the Fermi level.", "The resistivity times λ is 10.5 × 10⁻¹⁶ Ω m² in the ab plane and 21.6 along c, with a harmonic mean of 12.7."]}, "run_times": {"this_property": ["r²SCAN single point with band energies, 5 runs (4 atoms, 720 k-points): from 9 s (bands at 126 k-points) to 18 s (bands at 780 k-points) on 4 vCPUs (AMD EPYC), summing to 68 s.", "BoltzTraP2, band interpolation and Boltzmann transport, 3 runs (4 atoms, 4 bands): from 5 s (126 irreducible k-points) to 7 s (780 irreducible k-points) on 4 vCPUs (Intel Xeon), summing to 19 s.", "Together these used 5.8 vCPU-minutes."]}}